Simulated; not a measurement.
{"formula": "HfFeSb", "space_group": "F-43m", "property": "orbital make-up of the electronic states", "method": {"name": "r²SCAN, with Löwdin's projections of the states", "program": "our DFT code", "known_error": "In our tests on 61 crystals, our DFT code and VASP agreed within 0.05 eV on a centre and 1 point on a share nine times in ten, but another choice of orbitals often changes a share by 10 to 60% of itself, and typically moves a centre by 0.1 eV, or by 0.3 for an early metal's d and 0.7 for a metal's p."}, "notes": ["Our DFT code projects the states on free atoms' orbitals, made orthogonal by Löwdin's method, and our own script averages over energy, so counts and shares are approximate.", "A shell's centre is the mean energy of the middle 80% of its filled states, over all its element's atoms, and its marks are the means around their 10% and 90% points. Its count includes its share of the bonds, so a formally empty shell has one too.", "Energies are from the Fermi level, and states are counted down to −12 eV, or −17 for Hf 5d, Sb 5s and Sb 5p. A shell may have gaps between its marks, so its centre is a mean and needn't be a level. Weight in a distant band can pull a mark far out, and the centre too.", "Densities of states are of both spins, and are converged to about 5%, except beside narrow peaks and in dips. Those at the Fermi level are averaged over about 0.1 eV, so beside a steep edge they take in its tail.", "The rest of the states lies in shells that aren't named, such as most elements' outer s, or in no orbital, as between the atoms. Most metals' empty p shells aren't projected on, so their neighbours' counts and shares take in part of that weight.", "These states are calculated without spin–orbit coupling, which would split Hf 5d and Sb 5p.", "The remaining notes are on the crystal's structure and ground state.", "r²SCAN puts the magnetic metals Cr, Fe and Co too low in energy beside many of their compounds, so one that has been made can seem unstable, most of all where that element is among its competing phases.", "r²SCAN can give a metal moments that are too large, or that the real one lacks, and can choose the wrong order."], "caution": "The crystal's structure or ground state is in some doubt; see the notes after the results.", "structure": {"cell": {"a": 6.123}, "sites": [["Hf", "4a", 0, 0, 0], ["Fe", "4c", 0.25, 0.25, 0.25], ["Sb", "4b", 0.5, 0.5, 0.5]], "relaxed_in": "r²SCAN", "starting_structure": "a calculated one from the Open Quantum Materials Database"}, "values": {"filled_shells": {"Hf 5d": {"electrons_per_atom": 3.2, "centre_eV": -2.35, "lower_mark_eV": -6.7, "upper_mark_eV": -0.7}, "Fe 3d": {"electrons_per_atom": 7.0, "centre_eV": -1.91, "lower_mark_eV": -3.7, "upper_mark_eV": -0.8}, "Sb 5s": {"electrons_per_atom": 1.5, "centre_eV": -10.5, "lower_mark_eV": -11.3, "upper_mark_eV": -8.1}, "Sb 5p": {"electrons_per_atom": 3.7, "centre_eV": -3.98, "lower_mark_eV": -5.7, "upper_mark_eV": -1.7}}, "states_at_the_fermi_level_per_eV_per_atom": 0.39, "mean_states_per_eV_per_atom_in_ranges_from_the_fermi_level": {"−1.5 to 0 eV": 1.03, "−0.3 to 0 eV": 0.38, "0 to 0.3 eV": 0.56, "0 to 1.5 eV": 0.34}, "shares_at_the_fermi_level_percent": {"Fe 3d": 63, "Hf 5d": 22, "Sb 5p": 4, "Sb 5s": 1, "the rest": 9}, "states_at_the_fermi_level_per_eV_per_atom_of_its_element": {"Hf 5d": 0.26, "Fe 3d": 0.74, "Sb 5s": 0.007, "Sb 5p": 0.051}}, "ground_state": {"method": "r²SCAN", "program": "our DFT code", "energy_above_hull_meV_per_atom": 82, "magnetic_order": "ferromagnetic"}, "notes_on_the_results": {"notes": ["Within 1.5 eV of the Fermi level the density of states, per eV and atom and averaged over about 0.1 eV, is highest (2.81) at −1.05 eV. It stays above half of that from −1.23 to −0.88 eV. Within 1.5 eV of the Fermi level it is lowest (0.14) at +0.85 eV.", "The remaining notes are on the crystal's structure and ground state.", "Learned potentials relaxed some other structures of this formula and put them higher, and DFT didn't calculate them, so one may still be lower."]}, "run_times": {"this_property": ["Our DFT code, r²SCAN single point with density of states (3 atoms, 10×10×10 k-mesh, 19×19×19 k-mesh for the density of states, spin-polarised): 29 s on 4 vCPUs (AMD EPYC)."]}}